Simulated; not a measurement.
{"formula": "Sr2Mn(PO4)(P2O7)", "space_group": "P2_1/c", "property": "orbital make-up of the electronic states", "method": {"name": "r²SCAN+U (U = 1.7 eV on Mn), with Löwdin's projections of the states", "program": "our DFT code", "known_error": "In our tests on eleven compounds of Cr to Ni, VASP's U, which acts on other orbitals than our DFT code's, gave the d states 1 to 9 points more of the valence edge, in one made the lowest empty state another band's, and moved the d states' centre up by up to 0.4 eV and the anion's p down by up to 0.6 in the five where those were compared, while another choice of orbitals often changes a share by 10 to 60% of itself."}, "notes": ["Our DFT code projects the states on free atoms' orbitals, made orthogonal by Löwdin's method, and our own script averages over energy, so counts and shares are approximate.", "A shell's centre is the mean energy of the middle 80% of its filled states, over all its element's atoms, and its marks are the means around their 10% and 90% points. Its count includes its share of the bonds, so a formally empty shell has one too.", "What a shell has below the lowest energy that is counted, as in the 2s bands of N, O and F, is left out, so its count can be short.", "Energies are from the valence-band top, and states are counted down to −12 eV. A shell may have gaps between its marks, so its centre is a mean and needn't be a level. Weight in a distant band can pull a mark far out, and the centre too.", "The U lowers the filled states of the shell that it acts on and raises the empty ones, so these figures depend on its size.", "The shares of the highest filled and the lowest empty state are means over any states that are degenerate with them. Those within 0.3 eV can differ, since a flatter band nearby can outweigh that state.", "The rest of the states lies in shells that aren't named, such as most elements' outer s, or in no orbital, as between the atoms. Most metals' empty p shells aren't projected on, so their neighbours' counts and shares take in part of that weight.", "The empty d shell of Sr is projected on for the shares, and not for the counts.", "The d shell of Sr is wide enough to take in part of the neighbours' states, so its weight in the filled states can be too high.", "The remaining notes are on the crystal's structure and ground state.", "In our tests on oxides, the gap in r²SCAN with a U missed measured ones by 0.5 eV on average, and was about as often too wide as too narrow.", "r²SCAN+U can choose the wrong magnetic order, or give one to a crystal that really has none."], "caution": "The crystal's structure or ground state is in some doubt; see the notes after the results.", "values": {"filled_shells": {"Mn 3d": {"electrons_per_atom": 4.9, "centre_eV": -3.55, "lower_mark_eV": -6.1, "upper_mark_eV": -1.0}, "P 3p": {"electrons_per_atom": 1.1, "centre_eV": -5.34, "lower_mark_eV": -8.3, "upper_mark_eV": -2.7}, "O 2p": {"electrons_per_atom": 5.1, "centre_eV": -3.1, "lower_mark_eV": -6.6, "upper_mark_eV": -0.9}}, "shares_within_0.3_eV_of_the_valence_band_top_percent": {"O 2p": 69, "Mn 3d": 26, "Sr 4d": 1, "P 3p": 1, "the rest": 3}, "shares_within_0.3_eV_of_the_conduction_band_bottom_percent": {"Mn 3d": 56, "O 2p": 33, "P 3p": 2, "Sr 4d": 1, "the rest": 9}, "shares_of_the_highest_filled_state_percent": {"O 2p": 70, "Mn 3d": 26, "P 3p": 1, "the rest": 3}, "shares_of_the_lowest_empty_state_percent": {"Mn 3d": 57, "O 2p": 30, "P 3p": 2, "Sr 4d": 1, "the rest": 9}, "other_spins_edge_below_the_valence_band_top_eV": 0.41, "other_spins_edge_above_the_conduction_band_bottom_eV": 2.35, "top_and_bottom_have_opposite_spins": false}, "structure": {"cell": {"a": 6.668, "b": 6.849, "c": 19.124, "beta": 99.29}, "sites": [["Sr", "4e", 0.1615, 0.0402, 0.2685], ["Sr", "4e", 0.185, 0.1423, 0.5724], ["Mn", "4e", 0.4592, 0.6315, 0.6235], ["P", "4e", 0.0569, 0.1374, 0.908], ["P", "4e", 0.3212, 0.6898, 0.4566], ["P", "4e", 0.3236, 0.5406, 0.2288], ["O", "4e", 0.0056, 0.1867, 0.449], ["O", "4e", 0.1297, 0.5209, 0.6246], ["O", "4e", 0.1876, 0.5012, 0.4687], ["O", "4e", 0.191, 0.6928, 0.255], ["O", "4e", 0.191, 0.6616, 0.9142], ["O", "4e", 0.1942, 0.1366, 0.7025], ["O", "4e", 0.2033, 0.1799, 0.8566], ["O", "4e", 0.4113, 0.7401, 0.0317], ["O", "4e", 0.4233, 0.6119, 0.1638], ["O", "4e", 0.4896, 0.5158, 0.7156], ["O", "4e", 0.4982, 0.6198, 0.4194]], "relaxed_in": "r²SCAN+U (U = 1.7 eV on Mn)", "starting_structure": "a measured one from the Crystallography Open Database"}, "ground_state": {"method": "r²SCAN+U", "program": "our DFT code", "energy_above_hull_meV_per_atom": 0, "magnetic_order": "ferromagnetic", "kind_of_order_is_decided_in_this_method": false}, "notes_on_the_results": {"notes": ["The remaining notes are on the crystal's structure and ground state.", "The magnetic order is undecided, since the lowest states are too close to rank with confidence.", "The gap depends on the order: in r²SCAN+U and on the same k-points, another state, with opposed spins and no net moment, has a gap that is 0.26 eV wider.", "The electrons with a U may settle in several states, and this is the lowest that a search found in this cell."]}, "run_times": {"this_property": ["Our DFT code, r²SCAN+U single point with density of states, 2 runs (68 atoms, 48 k-points, 216-point k-mesh for the density of states, spin-polarised): 9.7 to 11 min each on 16 vCPUs (AMD EPYC).", "Of these, the runs added for the analysis of the shells (methods run: r²SCAN+U) used 2.8 vCPU-hours.", "Of these, the runs added for the analysis of the band edges (methods run: r²SCAN+U) used 2.6 vCPU-hours.", "A calculation may also rest on runs that weren't added for it."]}}